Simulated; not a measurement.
{"formula": "C10H11CdNO8", "space_group": "P-1", "property": "band gap", "method": {"name": "HSE06, without phonons or spin–orbit coupling, but for the values that name the coupling", "program": "dft", "known_error": "In our tests on 150 semiconductors to which it gave 1 to 4 eV, HSE06 missed the measured gap by 0.3 eV on average, and was up to about 1 eV too narrow in ionic ones."}, "notes": ["HSE06's band edges were sought on its k-mesh, at points where the ground state's bands lie at or near their edges, and where its own levels pointed to a narrower gap. So a place that symmetry doesn't fix is usually taken from those bands, and is only rough.", "Coordinates of k are in the reciprocal axes of the conventional cell."], "structure": {"cell": {"a": 7.086, "b": 8.455, "c": 10.92, "alpha": 102.13, "beta": 96.01, "gamma": 114.18}, "sites": [["N", "2i", 0.1026, 0.425, 0.1721], ["H", "2i", 0.0338, 0.6665, 0.8922], ["H", "2i", -0.003, 0.6194, 0.1428], ["H", "2i", 0.0334, 0.0713, 0.8566], ["H", "2i", 0.0758, 0.2779, 0.619], ["H", "2i", 0.1891, 0.8612, 0.7831], ["H", "2i", 0.2319, 0.7063, 0.2581], ["H", "2i", 0.2458, 0.1592, 0.8076], ["H", "2i", 0.2556, 0.973, 0.1048], ["H", "2i", 0.3182, 0.1276, 0.2367], ["H", "2i", 0.3684, 0.6359, 0.3979], ["H", "2i", 0.371, 0.1025, 0.4513], ["Cd", "2i", 0.36, 0.3279, 0.0819], ["C", "2i", 0.0666, 0.7702, 0.6989], ["C", "2i", 0.0726, 0.8118, 0.5821], ["C", "2i", 0.0784, 0.3081, 0.5276], ["C", "2i", 0.092, 0.3907, 0.2932], ["C", "2i", 0.1446, 0.6082, 0.1653], ["C", "2i", 0.2346, 0.47, 0.5197], ["C", "2i", 0.2444, 0.9827, 0.5756], ["C", "2i", 0.2426, 0.5111, 0.403], ["C", "2i", 0.2805, 0.6701, 0.07], ["C", "2i", 0.3931, 0.6006, 0.6381], ["O", "2i", 0.1721, 0.1769, 0.8765], ["O", "2i", 0.2241, 0.0729, 0.1481], ["O", "2i", 0.2665, 0.9833, 0.457], ["O", "2i", 0.2863, 0.8013, 0.032], ["O", "2i", 0.3549, 0.1105, 0.6696], ["O", "2i", 0.383, 0.584, 0.032], ["O", "2i", 0.3904, 0.5483, 0.738], ["O", "2i", 0.481, 0.2446, 0.3679]], "relaxed_in": "r²SCAN+rVV10", "starting_structure": "a measured one from the Crystallography Open Database"}, "values": {"band_gap_eV": 3.77, "gap_type": "indirect, but nearly direct", "valence_top_at": "near k = (0.22, −0.07, 0.33)", "conduction_bottom_at": "zone-boundary point k = (0.5, 0, 0)", "least_direct_gap_eV": 3.78, "least_direct_gap_at": "zone-boundary point k = (0.5, 0, −0.5)", "band_gap_with_spin_orbit_eV": 3.77}, "ground_state": {"method": "r²SCAN+rVV10", "program": "dft", "energy_above_hull_meV_per_atom": 134, "band_gap_eV": 2.96, "magnetic_order": "none"}, "notes_on_the_results": {"notes": ["Spin–orbit coupling doesn't change the gap in r²SCAN on this structure, and so is taken not to change HSE06's."]}, "run_times": {"this_property": ["HSE06 single point with band energies (62 atoms, 24 k-points, bands at 5 k-points): 49 s on 32 vCPUs (AMD EPYC).", "r²SCAN single point, 2 runs (62 atoms): 10 s (24 k-points) and 24 s (80 k-points) on 16 vCPUs (AMD EPYC).", "r²SCAN single point with band energies, 2 runs (62 atoms, 24 k-points): 20 s (bands at 30 k-points) and 29 s (bands at 94 k-points) on 16 vCPUs (AMD EPYC).", "r²SCAN+SOC single point with band energies (62 atoms, 24 k-points, with a search for the band edges over many further k-points): 34 s on 16 vCPUs (AMD EPYC).", "Together these used 57 vCPU-minutes.", "Of these, the runs added for a study of the band edges with spin–orbit coupling (methods run: r²SCAN, r²SCAN+SOC) used 31 vCPU-minutes.", "A calculation may also rest on runs that weren't added for it."]}}